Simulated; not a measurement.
{"formula": "Hf2ZrNi2Pd2As4", "space_group": "Pm", "property": "Bader charges", "method": {"name": "r²SCAN, with Bader's analysis of the density", "program": "our DFT code", "known_error": "In our tests on over 100 crystals, our DFT code's and VASP's mean charges of an element differed by 0.01 e in the median, and by about 0.3 e at most, in perchlorates, where our DFT code's match a calculation with all the electrons."}, "notes": ["Sites are numbered by element in the order of the structure's list, and are given only where an element's atoms differ by 0.05 e or more.", "A Bader charge is not an oxidation state: in a salt it's usually smaller, and in an alloy it also counts how the atoms share the space.", "Our own script averages the atoms' charges, and gives any maximum of the density on a bond between two like atoms of a non-metal or metalloid to those atoms.", "Electrons between the atoms, as in an electride, count as an atom's unless the density has a maximum there.", "The values leave out spin–orbit coupling."], "structure": {"cell": {"a": 6.585, "b": 3.849, "c": 7.384, "beta": 91.03}, "sites": [["Hf", "1a", 0, 0, 0], ["Hf", "1b", 0.0692, 0.5, 0.6144], ["Zr", "1a", 0.5119, 0, 0.133], ["Ni", "1a", 0.9185, 0, 0.3634], ["Ni", "1b", 0.1568, 0.5, 0.2516], ["Pd", "1a", 0.392, 0, 0.7421], ["Pd", "1b", 0.6965, 0.5, 0.8701], ["As", "1a", 0.2869, 0, 0.419], ["As", "1a", 0.7874, 0, 0.6637], ["As", "1b", 0.2839, 0.5, 0.9479], ["As", "1b", 0.7914, 0.5, 0.2156]], "relaxed_in": "r²SCAN", "starting_structure": "a calculated one from the Open Quantum Materials Database"}, "values": {"mean_charges_e": {"Hf": 1.73, "Zr": 1.64, "Ni": -0.22, "Pd": -0.49, "As": -0.92}, "charges_of_unlike_sites_e": {"Hf1": 1.69, "Hf2": 1.76, "Pd1": -0.41, "Pd2": -0.57, "As1": -0.77, "As2": -0.84, "As3": -1.15, "As4": -0.91}, "mean_basin_volumes_Å3": {"Hf": 13.5, "Zr": 14.1, "Ni": 12.7, "Pd": 18.5, "As": 20.9}}, "ground_state": {"method": "r²SCAN", "program": "our DFT code", "energy_above_hull_meV_per_atom": 6, "magnetic_order": "none"}, "run_times": {"this_property": ["Our DFT code, r²SCAN single point with Bader charges (11 atoms, 480 k-points): 62 s on 16 vCPUs (Intel Xeon)."]}}